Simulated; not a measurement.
{"formula": "MnNi12Zn3", "space_group": "P4/mmm", "property": "orbital make-up of the electronic states", "method": {"name": "r²SCAN, with Löwdin's projections of the states", "program": "our DFT code", "known_error": "In our tests on 61 crystals, our DFT code and VASP agreed within 0.05 eV on a centre and 1 point on a share nine times in ten, but another choice of orbitals often changes a share by 10 to 60% of itself, and typically moves a centre by 0.1 eV, or by 0.3 for an early metal's d and 0.7 for a metal's p."}, "notes": ["Our DFT code projects the states on free atoms' orbitals, made orthogonal by Löwdin's method, and our own script averages over energy, so counts and shares are approximate.", "A shell's centre is the mean energy of the middle 80% of its filled states, over all its element's atoms, and its marks are the means around their 10% and 90% points. Its count includes its share of the bonds, so a formally empty shell has one too.", "In our tests against measurement (in arXiv:1505.05245 and arXiv:2007.11150), r²SCAN put the d states of Zn and Cd 1.6 to 3.2 eV too high.", "Energies are from the Fermi level, and states are counted down to −12 eV, or −17 for Zn 3d. A shell may have gaps between its marks, so its centre is a mean and needn't be a level. Weight in a distant band can pull a mark far out, and the centre too.", "Densities of states are of both spins, and are converged to about 5%, except beside narrow peaks and in dips. Those at the Fermi level are averaged over about 0.1 eV, so beside a steep edge they take in its tail.", "The rest of the states lies in shells that aren't named, such as most elements' outer s, or in no orbital, as between the atoms. Most metals' empty p shells aren't projected on, so their neighbours' counts and shares take in part of that weight.", "The remaining notes are on the crystal's structure and ground state.", "r²SCAN can give a metal moments that are too large, or that the real one lacks, and can choose the wrong order."], "structure": {"cell": {"a": 3.542, "c": 14.077}, "sites": [["Mn", "1a", 0, 0, 0], ["Ni", "1c", 0.5, 0.5, 0], ["Ni", "1d", 0.5, 0.5, 0.5], ["Ni", "2h", 0.5, 0.5, 0.25], ["Ni", "4i", 0, 0.5, 0.1256], ["Ni", "4i", 0, 0.5, 0.3753], ["Zn", "1b", 0, 0, 0.5], ["Zn", "2g", 0, 0, 0.2511]], "relaxed_in": "r²SCAN", "starting_structure": "a calculated one from the Alexandria database"}, "values": {"filled_shells": {"Mn 3d": {"electrons_per_atom": 5.7, "centre_eV": -2.61, "lower_mark_eV": -4.5, "upper_mark_eV": -0.7}, "Ni 3d": {"electrons_per_atom": 8.9, "centre_eV": -1.94, "lower_mark_eV": -3.7, "upper_mark_eV": -0.6}, "Zn 3d": {"electrons_per_atom": 10.0, "centre_eV": -7.29, "lower_mark_eV": -7.5, "upper_mark_eV": -6.5}}, "states_at_the_fermi_level_per_eV_per_atom": 0.68, "mean_states_per_eV_per_atom_in_ranges_from_the_fermi_level": {"−1.5 to 0 eV": 2.0, "−0.3 to 0 eV": 0.72, "0 to 0.3 eV": 0.66, "0 to 1.5 eV": 0.44}, "shares_at_the_fermi_level_percent": {"Ni 3d": 75, "Mn 3d": 4, "Zn 3d": 1, "the rest": 21}, "states_at_the_fermi_level_per_eV_per_atom_of_its_element": {"Mn 3d": 0.42, "Ni 3d": 0.68, "Zn 3d": 0.026}}, "ground_state": {"method": "r²SCAN", "program": "our DFT code", "energy_above_hull_meV_per_atom": 19, "magnetic_order": "ferromagnetic"}, "notes_on_the_results": {"notes": ["Within 1.5 eV of the Fermi level the density of states, per eV and atom and averaged over about 0.1 eV, is highest (2.79) at −1.25 eV. Within 1.5 eV of the Fermi level it is lowest (0.23) at +1.00 eV."]}, "run_times": {"this_property": ["Our DFT code, r²SCAN single point with density of states (16 atoms, 300 k-points, 1,805-point k-mesh for the density of states, spin-polarised): 93 s on 16 vCPUs (Intel Xeon)."]}}